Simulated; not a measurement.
{"material": "In₀.₁₂₅Al₀.₅Ga₀.₃₇₅N/Al₀.₉₃₇₅Ga₀.₀₆₂₅N on GaN(0001)", "family": "junctions of wurtzite nitrides and oxides", "design": {"substrate": "GaN", "face": "0001", "first": "In0.125Al0.5Ga0.375N", "second": "Al0.9375Ga0.0625N"}, "junction": "In₀.₁₂₅Al₀.₅Ga₀.₃₇₅N/Al₀.₉₃₇₅Ga₀.₀₆₂₅N on GaN(0001)", "substrate": "GaN", "face": "0001", "method": "VASP. Each layer is strained to the substrate's lattice and relaxed in r²SCAN+rVV10. Its band edges are HSE06's, plus the shift that spin–orbit coupling gives the valence edge in r²SCAN. A superlattice of the two, relaxed in r²SCAN, lines them up. An alloy's conduction edge is the centre of its lowest unfolded valley.", "check_against_measurements": {"summary": "Against ten measured wurtzite junctions, all with GaN or ZnO as one side, changes in the barrier for holes were worse than predicting none. That comes from ScAlN on GaN, which missed a second-hand value (Jin et al., 2020, as quoted by Lonergan et al., 2026) by 0.79 eV. Our DFT code gives the same barrier within 0.01, and the cause is unchecked. Scandium was left out of these rules after that was seen. The other nine missed by 0.07 on average, where their measured barriers average only 0.11 and none is over 0.25, so they miss the bar too. Of four barriers for electrons, two came out at about half the measured value, and one at over twice it. Larger barriers are unchecked, and the gaps weren't scored.", "properties": {"barrier for electrons": {"bar": "missed, with only four measured junctions against the six needed, which were 0.18 eV off on barriers that average 0.33", "least_change_taken_as_resolved": "0.35 eV"}, "barrier for holes": {"bar": "missed, with an error in a change of 0.25 eV, or 0.09 without one junction with scandium, where predicting no change has 0.17 and the bar is half of that", "least_change_taken_as_resolved": "0.35 eV"}}, "failed": {"barrier for holes, counting one junction with scandium, which was then left out of the family": "an error in a change of 0.25 eV, against a bar of 0.09 and 0.17 for predicting no change"}}, "limits": "The atoms are at rest and the interfaces abrupt. Each layer is taken as coherent and uniform, whether or not it could be grown so. This method's gaps are mostly too small, by up to about 0.3 eV in cubic III–V compounds, 0.5 in cubic II–VI ones and 0.9 in ZnO, so it can close a narrow gap that is really open. On this polar face the layers' polarisation gives them fields. The barriers are the steps at the interfaces, without those. An alloy's small cell can split its top valence bands without any strain, which lifts its valence edge. The small cell also mixes the valleys, so the conduction edge can lie 0.3 eV above the cell's lowest level, and is then uncertain by about 0.1. The line-up is the mean over two cuts of the alloy's cell, of which the first is shown.", "definition": "A barrier is the step in energy that a carrier meets in passing from the first layer into the second, as the mean of the superlattice's two interfaces. For electrons it is the second layer's conduction edge less the first's, and for holes the first layer's valence edge less the second's.", "barriers_eV": {"HSE06": {"electrons": 1.065, "holes": 0.356}, "HSE06 with spin–orbit coupling": {"electrons": 1.065, "holes": 0.356}}, "alignment_as_calculated": "of type I, with both carriers in the first layer", "fields_along_0001_in_the_superlattices_layers_MV_per_cm": [-3.9, 5.2], "first_layer": {"material": "In0.125Al0.5Ga0.375N", "cell": "one special quasirandom structure of 32 atoms", "unstrained_a_by_Vegards_law_A": 3.187, "mean_strain_in_plane_percent": -0.16, "strain_along_growth_axis_percent": 0.31, "mean_tensile_stress_in_plane_GPa": -0.4, "mean_bond_lengths_A": {"Al–N": 1.902, "Ga–N": 1.956, "In–N": 2.096}, "band_gap_eV": {"HSE06": 3.508, "HSE06 with spin–orbit coupling": 3.509}, "HSE06_valleys_above_conduction_edge_eV": {"Γ": [0.0], "U": [1.86, 1.82, 1.87], "K": [2.48], "M": [2.68, 2.69, 2.77]}, "r2SCAN_splitting_of_top_two_valence_bands_by_strain_and_the_cells_low_symmetry_eV": 0.135, "structure_before_relaxing": {"cell_A": [[6.364, 0.0, 0.0], [-3.182, 5.511, 0.0], [0.0, 0.0, 10.294]], "symbols": ["Al", "N", "Ga", "N", "Ga", "N", "Al", "N", "Ga", "N", "Al", "N", "In", "N", "Al", "N", "Al", "N", "Ga", "N", "Ga", "N", "Al", "N", "Al", "N", "In", "N", "Al", "N", "Ga", "N"], "positions_A": [[0.0, 1.837, 1.287], [0.0, 1.837, 3.217], [1.591, 0.919, 3.86], [1.591, 0.919, 0.643], [0.0, 1.837, 6.434], [0.0, 1.837, 8.364], [1.591, 0.919, 9.007], [1.591, 0.919, 5.79], [-1.591, 4.593, 1.287], [-1.591, 4.593, 3.217], [0.0, 3.674, 3.86], [0.0, 3.674, 0.643], [-1.591, 4.593, 6.434], [-1.591, 4.593, 8.364], [0.0, 3.674, 9.007], [0.0, 3.674, 5.79], [3.182, 1.837, 1.287], [3.182, 1.837, 3.217], [4.773, 0.919, 3.86], [4.773, 0.919, 0.643], [3.182, 1.837, 6.434], [3.182, 1.837, 8.364], [4.773, 0.919, 9.007], [4.773, 0.919, 5.79], [1.591, 4.593, 1.287], [1.591, 4.593, 3.217], [3.182, 3.674, 3.86], [3.182, 3.674, 0.643], [1.591, 4.593, 6.434], [1.591, 4.593, 8.364], [3.182, 3.674, 9.007], [3.182, 3.674, 5.79]]}, "structure_after_relaxing": {"cell_A": [[6.364, 0.0, 0.0], [-3.182, 5.511, 0.0], [0.0, 0.0, 10.316]], "symbols": ["Al", "N", "Ga", "N", "Ga", "N", "Al", "N", "Ga", "N", "Al", "N", "In", "N", "Al", "N", "Al", "N", "Ga", "N", "Ga", "N", "Al", "N", "Al", "N", "In", "N", "Al", "N", "Ga", "N"], "positions_A": [[-0.009, 1.838, 1.255], [-0.013, 1.874, 3.165], [1.597, 0.937, 3.791], [1.578, 0.974, 0.651], [0.01, 1.852, 6.438], [-0.003, 1.842, 8.436], [1.575, 0.937, 9.083], [1.597, 1.035, 5.736], [-1.568, 4.601, 1.24], [-1.464, 4.621, 3.195], [0.025, 3.673, 3.8], [0.048, 3.639, 0.636], [-1.546, 4.605, 6.498], [-1.56, 4.616, 8.623], [0.01, 3.663, 9.072], [0.143, 3.644, 5.702], [3.191, 1.812, 1.225], [3.199, 1.72, 3.092], [4.769, 0.907, 3.833], [4.785, 0.919, 0.618], [3.18, 1.819, 6.498], [3.172, 1.785, 8.467], [4.774, 0.915, 9.03], [4.776, 0.875, 5.829], [1.57, 4.61, 1.241], [1.464, 4.636, 3.11], [3.159, 3.662, 3.844], [3.138, 3.655, 0.716], [1.572, 4.588, 6.482], [1.529, 4.617, 8.398], [3.149, 3.671, 9.068], [3.063, 3.641, 5.961]]}}, "second_layer": {"material": "Al0.9375Ga0.0625N", "cell": "one special quasirandom structure of 32 atoms", "unstrained_a_by_Vegards_law_A": 3.107, "mean_strain_in_plane_percent": 2.41, "strain_along_growth_axis_percent": -1.36, "mean_tensile_stress_in_plane_GPa": 10.8, "mean_bond_lengths_A": {"Al–N": 1.912, "Ga–N": 1.963}, "band_gap_eV": {"HSE06": 4.93, "HSE06 with spin–orbit coupling": 4.93}, "HSE06_valleys_above_conduction_edge_eV": {"Γ": [0.0], "U": [1.12, 1.12, 1.12], "K": [1.41], "M": [1.65, 1.65, 1.65]}, "r2SCAN_splitting_of_top_two_valence_bands_by_strain_and_the_cells_low_symmetry_eV": 0.452, "structure_before_relaxing": {"cell_A": [[6.364, 0.0, 0.0], [-3.182, 5.511, 0.0], [0.0, 0.0, 9.824]], "symbols": ["Al", "N", "Al", "N", "Al", "N", "Al", "N", "Al", "N", "Al", "N", "Al", "N", "Al", "N", "Al", "N", "Al", "N", "Al", "N", "Al", "N", "Al", "N", "Al", "N", "Al", "N", "Ga", "N"], "positions_A": [[0.0, 1.837, 1.228], [0.0, 1.837, 3.07], [1.591, 0.919, 3.684], [1.591, 0.919, 0.614], [0.0, 1.837, 6.14], [0.0, 1.837, 7.982], [1.591, 0.919, 8.596], [1.591, 0.919, 5.526], [-1.591, 4.593, 1.228], [-1.591, 4.593, 3.07], [0.0, 3.674, 3.684], [0.0, 3.674, 0.614], [-1.591, 4.593, 6.14], [-1.591, 4.593, 7.982], [0.0, 3.674, 8.596], [0.0, 3.674, 5.526], [3.182, 1.837, 1.228], [3.182, 1.837, 3.07], [4.773, 0.919, 3.684], [4.773, 0.919, 0.614], [3.182, 1.837, 6.14], [3.182, 1.837, 7.982], [4.773, 0.919, 8.596], [4.773, 0.919, 5.526], [1.591, 4.593, 1.228], [1.591, 4.593, 3.07], [3.182, 3.674, 3.684], [3.182, 3.674, 0.614], [1.591, 4.593, 6.14], [1.591, 4.593, 7.982], [3.182, 3.674, 8.596], [3.182, 3.674, 5.526]]}, "structure_after_relaxing": {"cell_A": [[6.364, 0.0, 0.0], [-3.182, 5.511, 0.0], [0.0, 0.0, 9.831]], "symbols": ["Al", "N", "Al", "N", "Al", "N", "Al", "N", "Al", "N", "Al", "N", "Al", "N", "Al", "N", "Al", "N", "Al", "N", "Al", "N", "Al", "N", "Al", "N", "Al", "N", "Al", "N", "Ga", "N"], "positions_A": [[0.0, 1.837, 1.197], [0.0, 1.837, 3.101], [1.589, 0.92, 3.656], [1.591, 0.918, 0.647], [0.0, 1.837, 6.111], [0.0, 1.837, 8.022], [1.591, 0.919, 8.57], [1.588, 0.92, 5.556], [-1.586, 4.596, 1.208], [-1.588, 4.595, 3.11], [0.0, 3.672, 3.656], [0.0, 3.675, 0.647], [-1.589, 4.594, 6.1], [-1.556, 4.613, 8.0], [-0.0, 3.674, 8.57], [0.0, 3.671, 5.556], [3.182, 1.831, 1.208], [3.182, 1.833, 3.11], [4.775, 0.92, 3.656], [4.773, 0.918, 0.647], [3.182, 1.835, 6.1], [3.182, 1.796, 8.0], [4.773, 0.919, 8.57], [4.776, 0.92, 5.556], [1.586, 4.596, 1.208], [1.588, 4.595, 3.11], [3.182, 3.674, 3.651], [3.182, 3.674, 0.704], [1.589, 4.594, 6.1], [1.556, 4.613, 8.0], [3.182, 3.674, 8.572], [3.182, 3.674, 5.557]]}}, "superlattice_before_relaxing": {"cell_A": [[6.364, 0.0, 0.0], [-3.182, 5.511, 0.0], [0.0, 0.0, 30.219]], "symbols": ["Al", "N", "Ga", "N", "Ga", "N", "Al", "N", "Ga", "N", "Al", "N", "In", "N", "Al", "N", "Al", "N", "Ga", "N", "Ga", "N", "Al", "N", "Al", "N", "In", "N", "Al", "N", "Ga", "N", "Al", "N", "Ga", "N", "Ga", "N", "Al", "N", "Al", "N", "Ga", "N", "Al", "N", "In", "N", "Al", "N", "Al", "N", "Al", "N", "Al", "N", "Al", "N", "Al", "N", "Al", "N", "Al", "N", "Al", "N", "Al", "N", "Al", "N", "Al", "N", "Al", "N", "Al", "N", "Al", "N", "Ga", "N", "Al", "N", "Al", "N", "Al", "N", "Al", "N", "Al", "N", "Al", "N", "Al", "N", "Al", "N"], "positions_A": [[-0.009, 1.838, 1.255], [-0.013, 1.874, 3.165], [1.597, 0.937, 3.791], [1.578, 0.974, 0.651], [0.01, 1.852, 6.438], [-0.003, 1.842, 8.436], [1.575, 0.937, 9.083], [1.597, 1.035, 5.736], [-1.568, 4.601, 1.24], [-1.464, 4.621, 3.195], [0.025, 3.673, 3.8], [0.048, 3.639, 0.636], [-1.546, 4.605, 6.498], [-1.56, 4.616, 8.623], [0.01, 3.663, 9.072], [0.143, 3.644, 5.702], [3.191, 1.812, 1.225], [3.199, 1.72, 3.092], [4.769, 0.907, 3.833], [4.785, 0.919, 0.618], [3.18, 1.819, 6.498], [3.172, 1.785, 8.467], [4.774, 0.915, 9.03], [4.776, 0.875, 5.829], [1.57, 4.61, 1.241], [1.464, 4.636, 3.11], [3.159, 3.662, 3.844], [3.138, 3.655, 0.716], [1.572, 4.588, 6.482], [1.529, 4.617, 8.398], [3.149, 3.671, 9.068], [3.063, 3.641, 5.961], [-0.009, 1.838, 11.571], [-0.013, 1.874, 13.481], [1.597, 0.937, 14.107], [1.578, 0.974, 10.967], [-1.568, 4.601, 11.555], [-1.464, 4.621, 13.511], [0.025, 3.673, 14.115], [0.048, 3.639, 10.952], [3.191, 1.812, 11.541], [3.199, 1.72, 13.407], [4.769, 0.907, 14.149], [4.785, 0.919, 10.934], [1.57, 4.61, 11.556], [1.464, 4.636, 13.426], [3.159, 3.662, 14.16], [3.138, 3.655, 11.032], [0.0, 1.837, 16.671], [0.0, 1.837, 18.574], [1.589, 0.92, 19.129], [1.591, 0.918, 16.121], [0.0, 1.837, 21.585], [0.0, 1.837, 23.495], [1.591, 0.919, 24.044], [1.588, 0.92, 21.029], [-1.586, 4.596, 16.682], [-1.588, 4.595, 18.584], [0.0, 3.672, 19.129], [0.0, 3.675, 16.121], [-1.589, 4.594, 21.573], [-1.556, 4.613, 23.473], [0.0, 3.674, 24.044], [0.0, 3.671, 21.029], [3.182, 1.831, 16.682], [3.182, 1.833, 18.584], [4.775, 0.92, 19.129], [4.773, 0.918, 16.121], [3.182, 1.835, 21.573], [3.182, 1.796, 23.473], [4.773, 0.919, 24.044], [4.776, 0.92, 21.029], [1.586, 4.596, 16.682], [1.588, 4.595, 18.584], [3.182, 3.674, 19.124], [3.182, 3.674, 16.178], [1.589, 4.594, 21.573], [1.556, 4.613, 23.473], [3.182, 3.674, 24.045], [3.182, 3.674, 21.031], [0.0, 1.837, 26.501], [0.0, 1.837, 28.405], [1.589, 0.92, 28.96], [1.591, 0.918, 25.951], [-1.586, 4.596, 26.512], [-1.588, 4.595, 28.414], [0.0, 3.672, 28.96], [0.0, 3.675, 25.951], [3.182, 1.831, 26.512], [3.182, 1.833, 28.414], [4.775, 0.92, 28.96], [4.773, 0.918, 25.951], [1.586, 4.596, 26.512], [1.588, 4.595, 28.414], [3.182, 3.674, 28.955], [3.182, 3.674, 26.008]]}, "superlattice_after_relaxing": {"cell_A": [[6.364, 0.0, 0.0], [-3.182, 5.511, 0.0], [0.0, 0.0, 30.219]], "symbols": ["Al", "N", "Ga", "N", "Ga", "N", "Al", "N", "Ga", "N", "Al", "N", "In", "N", "Al", "N", "Al", "N", "Ga", "N", "Ga", "N", "Al", "N", "Al", "N", "In", "N", "Al", "N", "Ga", "N", "Al", "N", "Ga", "N", "Ga", "N", "Al", "N", "Al", "N", "Ga", "N", "Al", "N", "In", "N", "Al", "N", "Al", "N", "Al", "N", "Al", "N", "Al", "N", "Al", "N", "Al", "N", "Al", "N", "Al", "N", "Al", "N", "Al", "N", "Al", "N", "Al", "N", "Al", "N", "Al", "N", "Ga", "N", "Al", "N", "Al", "N", "Al", "N", "Al", "N", "Al", "N", "Al", "N", "Al", "N", "Al", "N"], "positions_A": [[-0.003, 1.836, 1.246], [-0.008, 1.873, 3.164], [1.598, 0.937, 3.783], [1.584, 0.957, 0.653], [0.009, 1.852, 6.426], [-0.007, 1.843, 8.435], [1.572, 0.94, 9.068], [1.599, 1.037, 5.737], [-1.568, 4.595, 1.251], [-1.464, 4.619, 3.209], [0.029, 3.671, 3.791], [0.036, 3.643, 0.641], [-1.546, 4.605, 6.483], [-1.561, 4.618, 8.62], [0.008, 3.664, 9.059], [0.146, 3.644, 5.701], [3.191, 1.815, 1.212], [3.196, 1.722, 3.087], [4.769, 0.904, 3.807], [4.786, 0.919, 0.653], [3.182, 1.819, 6.487], [3.171, 1.786, 8.468], [4.772, 0.918, 9.024], [4.776, 0.875, 5.822], [1.576, 4.602, 1.22], [1.466, 4.629, 3.1], [3.157, 3.66, 3.837], [3.152, 3.655, 0.677], [1.572, 4.59, 6.473], [1.527, 4.621, 8.397], [3.146, 3.673, 9.053], [3.061, 3.641, 5.963], [-0.008, 1.843, 11.561], [-0.007, 1.88, 13.485], [1.594, 0.921, 14.112], [1.573, 0.979, 10.956], [-1.571, 4.606, 11.524], [-1.464, 4.628, 13.477], [0.002, 3.684, 14.113], [0.045, 3.64, 10.944], [3.181, 1.815, 11.525], [3.182, 1.72, 13.4], [4.762, 0.913, 14.115], [4.781, 0.921, 10.94], [1.563, 4.609, 11.547], [1.455, 4.631, 13.43], [3.172, 3.671, 14.121], [3.132, 3.657, 11.029], [-0.0, 1.844, 16.648], [-0.0, 1.841, 18.554], [1.588, 0.92, 19.14], [1.594, 0.921, 16.101], [0.001, 1.837, 21.604], [0.002, 1.837, 23.503], [1.594, 0.917, 24.06], [1.586, 0.921, 21.03], [-1.574, 4.598, 16.685], [-1.576, 4.599, 18.579], [-0.0, 3.672, 19.145], [0.003, 3.677, 16.046], [-1.589, 4.594, 21.584], [-1.554, 4.613, 23.476], [0.002, 3.675, 24.06], [0.001, 3.668, 21.033], [3.181, 1.824, 16.702], [3.183, 1.825, 18.59], [4.777, 0.921, 19.141], [4.769, 0.918, 16.102], [3.183, 1.836, 21.581], [3.184, 1.796, 23.474], [4.773, 0.918, 24.059], [4.78, 0.921, 21.031], [1.574, 4.597, 16.692], [1.577, 4.599, 18.584], [3.183, 3.676, 19.116], [3.181, 3.673, 16.259], [1.591, 4.594, 21.584], [1.558, 4.612, 23.476], [3.184, 3.673, 24.063], [3.183, 3.675, 21.022], [0.002, 1.835, 26.514], [0.002, 1.834, 28.405], [1.588, 0.92, 28.982], [1.596, 0.916, 25.959], [-1.584, 4.595, 26.536], [-1.587, 4.592, 28.431], [0.004, 3.666, 28.975], [0.002, 3.676, 25.959], [3.185, 1.83, 26.536], [3.185, 1.833, 28.43], [4.782, 0.919, 28.98], [4.773, 0.916, 25.957], [1.589, 4.595, 26.534], [1.593, 4.593, 28.426], [3.184, 3.673, 28.991], [3.185, 3.673, 26.016]]}, "run_times": ["r²SCAN+rVV10 relaxation of a strained layer in VASP, 2 runs (32 atoms): 912 to 1,562 s each on 16 vCPUs (AMD EPYC).", "r²SCAN and HSE06 levels of a strained layer in VASP, 2 runs (32 atoms): 919 to 2,046 s each on 16 vCPUs (AMD EPYC).", "r²SCAN levels of a strained layer, without and with spin–orbit coupling, in VASP, 2 runs (32 atoms): 370 to 566 s each on 16 vCPUs (AMD EPYC, Intel Xeon).", "r²SCAN relaxation of the superlattice in VASP, 4 runs (96 atoms): 3,606 to 4,939 s each on 60 vCPUs (AMD EPYC)."]}